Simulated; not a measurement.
{"formula": "La3NiAl2O9", "space_group": "P321", "property": "Bader charges", "method": {"name": "r²SCAN+U (U = 2.4 eV on Ni), with Bader's analysis of the density", "program": "our DFT code", "known_error": "In our tests on over 100 crystals, our DFT code's and VASP's mean charges of an element differed by 0.01 e in the median, and by about 0.3 e at most, in perchlorates, where our DFT code's match a calculation with all the electrons."}, "notes": ["Sites are numbered by element in the order of the structure's list, and are given only where an element's atoms differ by 0.05 e or more.", "A Bader charge is not an oxidation state: in a salt it's usually smaller, and in an alloy it also counts how the atoms share the space.", "Our own script averages the atoms' charges, and gives any maximum of the density on a bond between two like atoms of a non-metal or metalloid to those atoms.", "Electrons between the atoms, as in an electride, count as an atom's unless the density has a maximum there.", "The remaining notes are on the crystal's structure and ground state.", "r²SCAN+U can choose the wrong magnetic order, or give one to a crystal that really has none."], "caution": "The crystal's structure or ground state is in some doubt; see the notes after the results.", "structure": {"cell": {"a": 5.401, "c": 13.138}, "sites": [["La", "1a", 0, 0, 0], ["La", "1b", 0, 0, 0.5], ["La", "2d", "1/3", "2/3", 0.166], ["La", "2d", "1/3", "2/3", 0.6673], ["Ni", "2d", "1/3", "2/3", 0.9143], ["Al", "2c", 0, 0, 0.2532], ["Al", "2d", "1/3", "2/3", 0.4174], ["O", "3e", 0.4576, 0, 0], ["O", "3f", 0.5346, 0, 0.5], ["O", "6g", 0.1209, 0.7938, 0.8308], ["O", "6g", 0.1311, 0.3332, 0.3344]], "relaxed_in": "r²SCAN+U (U = 2.4 eV on Ni)", "starting_structure": "a calculated one from the Open Quantum Materials Database"}, "values": {"mean_charges_e": {"La": 2.15, "Ni": 1.45, "Al": 2.59, "O": -1.45}, "charges_of_unlike_sites_e": {"O1": -1.19, "O2": -1.58, "O3": -1.4, "O4": -1.58}, "mean_basin_volumes_Å3": {"La": 16.7, "Ni": 7.1, "Al": 3.1, "O": 11.4}}, "ground_state": {"method": "r²SCAN+U", "program": "our DFT code", "energy_above_hull_meV_per_atom": 11, "magnetic_order": "ferromagnetic", "kind_of_order_is_decided_in_this_method": false}, "notes_on_the_results": {"notes": ["The remaining notes are on the crystal's structure and ground state.", "The magnetic order is undecided, since the lowest states are too close to rank with confidence.", "The Ni ions lie on a symmetry axis and, by a rough count from the net moment, may have their d level partly filled, and no run started from a Jahn–Teller distortion that alternates from ion to ion. So r²SCAN+U could have missed a gap that needs such a distortion, or an order of the orbitals or charges.", "The crystal comes out as a metal with its U, which suits insulators: a U favours moments, and an order of charges or orbitals that would open a gap can be missed."]}, "run_times": {"this_property": ["Our DFT code, r²SCAN+U single point with Bader charges (30 atoms, 324 k-points, spin-polarised): 1.9 min on 16 vCPUs (AMD EPYC)."]}}